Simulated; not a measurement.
{"formula": "AgCuIn2S4", "space_group": "I-4", "property": "dielectric response", "method": {"name": "r²SCAN perturbation theory, at 0 K", "program": "dft", "known_error": "In our tests against measurements, in r²SCAN, electronic permittivities over 5, in transition metals' compounds, were typically 16% too high (12 crystals), and static ones under 20 in those compounds were 13% off (10, mostly measured at room temperature)."}, "notes": ["In our tests on crystals that have gaps under 1.5 eV and no Pb or Bi, the electronic permittivity was up to 40% off.", "Our six compounds of Cu had electronic permittivities 15 to 38% too high.", "The indices and the reflectance, at normal incidence, hold well below the gap and above the vibrations, and the polarisability is by Clausius and Mossotti's relation. A single permittivity is a mean over directions, and the single index and the reflectance follow from the mean electronic permittivity. The principal indices are listed lowest first, and the birefringence is their spread.", "Tensors have x along a and y in the plane of a and b, and a Born tensor is that of the atom at its site's listed position, with a row for each direction of the field. An element's sites are numbered in the structure's order.", "The listed frequencies are harmonic, at Γ and transverse, with each degenerate set given once. Stability away from Γ wasn't calculated.", "The static permittivity is for a cell that keeps its shape, so it leaves out any part from a piezoelectric strain.", "The remaining notes are on the crystal's structure and ground state.", "r²SCAN puts Cu's and Ag's filled d levels too high, so such a compound's gap is typically 0.6 to 1.1 eV too narrow, and can close."], "structure": {"cell": {"a": 5.67, "c": 11.361}, "sites": [["Ag", "2a", 0, 0, 0], ["Cu", "2c", 0, 0.5, 0.25], ["In", "2b", 0, 0, 0.5], ["In", "2d", 0, 0.5, 0.75], ["S", "8g", 0.2318, 0.2588, 0.3668]], "relaxed_in": "r²SCAN", "starting_structure": "a calculated one from the Materials Project"}, "values": {"static_permittivity": 11.2, "electronic_permittivity": 8.18, "ionic_permittivity": 3.02, "refractive_index": 2.86, "principal_refractive_indices": [2.858, 2.86, 2.86], "birefringence": 0.001, "reflectance_below_the_gap": 0.232, "electronic_polarisability_Å3_per_formula_unit": 30.7, "static_permittivity_tensor": [[11.0, 0, 0], [0, 11.0, 0], [0, 0, 11.6]], "electronic_permittivity_tensor": [[8.18, 0, 0], [0, 8.18, 0], [0, 0, 8.17]], "born_charges_e": [{"site": "Ag", "mean": 1.11, "tensor": [[1.1, 0.02, 0], [-0.02, 1.1, 0], [0, 0, 1.11]]}, {"site": "Cu", "mean": 0.95, "tensor": [[0.94, -0.22, 0], [0.22, 0.94, 0], [0, 0, 0.97]]}, {"site": "In1", "mean": 2.89, "tensor": [[2.69, 0.21, 0], [-0.21, 2.69, 0], [0, 0, 3.3]]}, {"site": "In2", "mean": 2.91, "tensor": [[2.96, -0.23, 0], [0.23, 2.96, 0], [0, 0, 2.8]]}, {"site": "S", "mean": -1.96, "tensor": [[-2.14, 0.02, 0.79], [-0.09, -1.7, -0.13], [0.71, -0.09, -2.05]]}], "infrared_active_frequencies_cm-1": [48, 61, 80, 82, 129, 149, 217, 226, 280, 302, 312, 319], "permittivity_that_each_adds": [0.01, 0.02, 0.02, 0.01, 0.05, 0.0, 0.76, 0.93, 0.68, 0.1, 0.2, 0.24], "other_optical_frequencies_cm-1": [255, 282, 317], "highest_polar_longitudinal_frequency_cm-1": 340}, "ground_state": {"method": "r²SCAN", "program": "dft", "energy_above_hull_meV_per_atom": 6, "magnetic_order": "none"}, "notes_on_the_results": {"notes": ["Of the 3.02 that the ions add to the mean permittivity, 0.93 comes from the vibration at 226 cm⁻¹ (kinetic energy 80% S), 0.76 from that at 217 cm⁻¹ (78% S) and 0.68 from that at 280 cm⁻¹ (78% S and 19% In). The polar vibrations' mean frequency, weighted by what each adds and taken over inverse squares, is 240 cm⁻¹. That leaves out those under 129 cm⁻¹, which together add only 0.06.", "The lowest optical vibration's kinetic energy is 55% Ag, 18% Cu, 15% In and 12% S, and the highest one's 86% S and 13% In."]}, "run_times": {"this_property": ["r²SCAN DFPT Γ-point phonons, permittivity and Born charges with their ground state (8 atoms, 200 k-points, 3,520-point k-mesh for the field's response in a reduced basis): 26 min on 32 vCPUs (Intel Xeon)."]}}